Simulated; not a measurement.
{"material": "ZrO2 with Ga on 6.25% of the cation sites and compensating vacancies on 1.56% of the O sites, as a (001) film at +2% biaxial strain", "series": ["Fluorite oxides with 2 Ga on cation sites and 1 anion vacancy, in a cell of 32 formula units, as a (001) film at +2% strain: the host changes", "ZrO2 with 2 X on cation sites and 1 anion vacancy, in a cell of 32 formula units, as a (001) film at +2% strain: the element X changes", "ZrO2 with 2 Ga on cation sites and 1 anion vacancy, in a cell of 32 formula units, as a (001) film: the strain changes", "ZrO2 with 2n Ga on cation sites and n anion vacancies, in a cell of 32 formula units, as a (001) film at +2% strain: the number n changes"], "method": "Plane-wave PAW DFT in our DFT code, with static nuclei, in a neutral periodic cell of 32 formula units, Zr30Ga2O63. Structures were searched with the learned potential PET-MAD, which also proposed the steps, and relaxed on r²SCAN+rVV10's forces at the k-point (¼, ¼, ¼). Values in r²SCAN, PBEsol and LDA are each relaxed again in that functional, on its own lattice, and HSE06's are single points on the r²SCAN+rVV10 structures. Energies, gaps and charges are taken on four k-points that include Γ, after a search for lower electronic states, which also tries spin in the main method, and in the others if the gap is narrow. A gap is between the last filled and the first empty level there, a defect's included. The smooth cutoff is centred at 570 eV, or 510 eV in HSE06. The film is a bulk cell with no surfaces, whose plane is held at this strain from the same composition's stress-free polar phase (positive is tensile). It can stretch and shear out of that plane. The polar phase's long axis is a, its polar and spacer layers alternate along b, and its polar axis is c. Space groups are those of the pure oxides. Each phase was tested for a plateau by relaxing its atoms further, towards 0.001 eV/Å, and then its cell if they moved, and any fall of over 0.5 meV per formula unit was kept. The cations are in one fixed quasi-random arrangement. Coordinations are Hoppe's effective ones, with their weighted bond lengths. PET-MAD tried each compensating vacancy or guest anion on each site in turn, separately in each stress-free phase. The search for the tetragonal phase leans against forms in which Hf and Zr lose their eighth bond, and of two searches for a sevenfold phase, one that keeps it whole is preferred to one that half collapses. Each rival phase is clamped to the same plane, in the lowest of the orientations that fit it best. The polar phase has the film's named orientation, and is listed again in its own lowest one, which is the fair match for its rivals. Lattices are in the first one's axes. The orientations that are tried follow the pure phase's shape and symmetry, so with dopants or vacancies an untried one can lie lower. The other methods keep the main one's orientations, which needn't be their lowest, as the functionals differ in how far they favour a denser one. A phase that wasn't found may last in an orientation that fits less well. Two cells' levels are lined up by the mean electrostatic potential at their O atoms. There is no vibrational, surface or interface energy.", "known_errors": ["The checks against measurements give mean differences, for r²SCAN+rVV10 unless another method is named. Our marks were set beforehand. A value's is in brackets, and changes between compositions or stresses have to be within 50% of their size, with 80% going the right way.", "The polar phase's lattice constants, against measured ones of HfO2 with Ce, Y or Zr and of ZrO2: 0.6% off on 16 values (mark 1%). This met our marks.", "The HSE06 gap, against a film of Hf0.5Zr0.5O2: 6% too high on 1 value (mark 10%). This met our marks.", "The tetragonal phase's energy over the monoclinic's at 0 K, against the heats of that change in hot HfO2 and ZrO2: 28% too high on 2 values (mark 30%); the change is 98% off. This missed our marks.", "Whether the dopants with which one lab found a high remanent polarisation (Y, La, Sr, Ba, Nd, Sm and Er) favour polar over monoclinic HfO2, at 6.25%, more than those with a low one (Al, Ga, In, Mg, Co and Ni): 42 of 42 pairs go the right way. This met our marks. The order within either group wasn't tested.", "Which way HfO2's phases move with more Y, Sr, Ba, Mg or Ce, against experiment: 5 of 6 go the right way. This met our marks. The wrong one is Mg's.", "Other dopants weren't checked, nor the effects of vacancies or strain.", "VASP's r²SCAN+rVV10 differs by 6% on 23 energies (of 36 meV per formula unit on average).", "In undoped crystals, on 33 energies (of 47 meV per formula unit on average), the differences from the RPA are 6% for r²SCAN+rVV10, 33% for r²SCAN, 13% for PBEsol, 35% for LDA and 50% for HSE06.", "A doped cell's stress-free phases are searched twice, the second time harder. So a lower form may remain.", "Another quasi-random arrangement of the dopants changed 84 energies between phases by 24% on average, and 28 meV per formula unit at most."], "energy_over_the_polar_phase_meV_per_formula_unit": {"monoclinic (P2₁/c)": {"r²SCAN+rVV10": -57.6, "r²SCAN": -72.9, "PBEsol": -74.1, "LDA": -61.9, "HSE06": -89.2, "methods_agree_on_the_sign": "yes"}, "antipolar orthorhombic (Pbca)": {"r²SCAN+rVV10": 2.2, "r²SCAN": 10.8, "PBEsol": 1.4, "LDA": -4.0, "HSE06": 14.5, "methods_agree_on_the_sign": "no"}, "best-oriented polar": {"r²SCAN+rVV10": -10.9, "r²SCAN": -10.8, "PBEsol": -10.1, "LDA": -10.1, "HSE06": -11.5, "methods_agree_on_the_sign": "yes"}}, "lowest_of_these": {"r²SCAN+rVV10": "monoclinic", "r²SCAN": "monoclinic", "PBEsol": "monoclinic", "LDA": "monoclinic", "HSE06": "monoclinic"}, "changes": {"from": "ZrO2 with Ga on 6.25% of the cation sites and compensating vacancies on 1.56% of the O sites, as a (001) film at 0% biaxial strain", "the monoclinic (P2₁/c) phase's energy over that of the polar phase in the film's named orientation, in meV per formula unit": {"r²SCAN+rVV10": -37.6, "r²SCAN": -40.2, "PBEsol": -36.7, "LDA": -37.0, "HSE06": -45.1, "methods_agree_on_the_sign": "yes"}, "the antipolar orthorhombic (Pbca) phase's energy over that of the polar phase in the film's named orientation, in meV per formula unit": {"r²SCAN+rVV10": -3.0, "r²SCAN": 0.2, "PBEsol": -3.8, "LDA": -7.0, "HSE06": 1.2, "methods_agree_on_the_sign": "too close to tell"}, "the best-oriented polar phase's energy over that of the polar phase in the film's named orientation, in meV per formula unit": {"r²SCAN+rVV10": -10.9, "r²SCAN": -10.8, "PBEsol": -10.1, "LDA": -10.1, "HSE06": -11.5, "methods_agree_on_the_sign": "yes"}, "the polar phase's gap, in eV": {"r²SCAN+rVV10": -0.1, "r²SCAN": -0.07, "PBEsol": -0.07, "LDA": -0.11, "HSE06": -0.1, "methods_agree_on_the_sign": "yes"}, "the polar phase's last filled and first empty levels, in eV": {"HSE06": [-0.04, -0.15]}}, "phases": {"polar orthorhombic (Pca2₁)": {"search": "PET-MAD relaxed 17 starts, of which 17 kept this phase, and r²SCAN+rVV10 refined 1.", "r²SCAN+rVV10": {"a_b_c_A": [5.366, 5.152, 5.021], "angles_deg": [90.3, 89.9, 90.0], "volume_per_cation_site_A3": 34.7, "by_element": {"Ga": {"coordination": 4.6, "bond_A": 1.945, "bader_charge_e": 1.99}, "Zr": {"coordination": 6.3, "bond_A": 2.145, "bader_charge_e": 2.69}, "O": {"coordination": 3.2, "bond_A": 2.133, "bader_charge_e": -1.34}}, "mean_anion_shifts_from_fluorite_A": {"tetragonal_along_a": 0.383, "polar_along_c": 0.214, "antipolar_along_c": 0.227}, "mean_stress_in_the_plane_GPa": 7.2, "rms_shift_from_the_pure_phase_A": 0.17}, "r²SCAN": {"a_b_c_A": [5.386, 5.163, 5.037], "angles_deg": [90.3, 89.9, 90.0]}, "PBEsol": {"a_b_c_A": [5.352, 5.142, 5.009], "angles_deg": [90.4, 89.9, 90.0]}, "LDA": {"a_b_c_A": [5.301, 5.107, 4.965], "angles_deg": [90.4, 90.0, 90.0]}, "gap_eV": {"r²SCAN+rVV10": 3.92, "r²SCAN": 3.97, "PBEsol": 3.5, "LDA": 3.49, "HSE06": 5.04}, "lowest_sites_found": [{"what": "anion vacancy", "bonded_sites": ["Ga", "Zr", "Zr"], "nearest_dopant_A": 2.2}]}, "monoclinic (P2₁/c)": {"search": "PET-MAD relaxed 18 starts, of which 18 kept this phase, and r²SCAN+rVV10 refined 2.", "r²SCAN+rVV10": {"a_b_c_A": [5.366, 5.152, 5.143], "angles_deg": [90.2, 99.3, 90.0], "volume_per_cation_site_A3": 35.08, "by_element": {"Ga": {"coordination": 5.0, "bond_A": 1.974, "bader_charge_e": 2.0}, "Zr": {"coordination": 6.5, "bond_A": 2.133, "bader_charge_e": 2.68}, "O": {"coordination": 3.3, "bond_A": 2.126, "bader_charge_e": -1.34}}, "mean_stress_in_the_plane_GPa": 0.4}, "r²SCAN": {"a_b_c_A": [5.386, 5.163, 5.156], "angles_deg": [90.2, 99.4, 90.0]}, "PBEsol": {"a_b_c_A": [5.352, 5.142, 5.137], "angles_deg": [90.2, 99.6, 90.0]}, "LDA": {"a_b_c_A": [5.301, 5.107, 5.098], "angles_deg": [90.2, 99.6, 90.0]}, "gap_eV": {"r²SCAN+rVV10": 4.17, "r²SCAN": 4.21, "PBEsol": 3.59, "LDA": 3.56, "HSE06": 5.26}, "last_filled_and_first_empty_levels'_shifts_from_the_polar_phase_eV": {"HSE06": [0.04, 0.27]}, "lowest_sites_found": [{"what": "anion vacancy", "bonded_sites": ["Ga", "Zr", "Zr"], "nearest_dopant_A": 2.1}]}, "antipolar orthorhombic (Pbca)": {"search": "PET-MAD relaxed 18 starts, of which 18 kept this phase, and r²SCAN+rVV10 refined 1.", "r²SCAN+rVV10": {"a_b_c_A": [5.366, 5.152, 4.942], "angles_deg": [90.3, 90.5, 90.0], "volume_per_cation_site_A3": 34.15, "by_element": {"Ga": {"coordination": 4.8, "bond_A": 1.987, "bader_charge_e": 1.99}, "Zr": {"coordination": 6.7, "bond_A": 2.157, "bader_charge_e": 2.69}, "O": {"coordination": 3.3, "bond_A": 2.144, "bader_charge_e": -1.34}}, "mean_stress_in_the_plane_GPa": 7.1}, "r²SCAN": {"a_b_c_A": [5.386, 5.163, 4.954], "angles_deg": [90.3, 90.5, 90.0]}, "PBEsol": {"a_b_c_A": [5.352, 5.142, 4.932], "angles_deg": [90.3, 90.5, 90.0]}, "LDA": {"a_b_c_A": [5.301, 5.107, 4.896], "angles_deg": [90.3, 90.5, 90.0]}, "gap_eV": {"r²SCAN+rVV10": 4.04, "r²SCAN": 4.07, "PBEsol": 3.54, "LDA": 3.54, "HSE06": 5.17}, "last_filled_and_first_empty_levels'_shifts_from_the_polar_phase_eV": {"HSE06": [-0.01, 0.13]}, "lowest_sites_found": [{"what": "anion vacancy", "bonded_sites": ["Ga", "Zr", "Zr"], "nearest_dopant_A": 2.2}]}, "tetragonal (P4₂/nmc)": {"search": "PET-MAD relaxed 1 start, of which 0 kept this phase, and r²SCAN+rVV10 refined 1.", "not_found": "In r²SCAN+rVV10 it distorted past our own limits for counting it as that phase. It ended 0.48 Å rms from the pure tetragonal phase, with 0 atoms over 0.7 Å from its sites, and 17% of the way to the antipolar phase. That end lies at -18.3 meV per formula unit from the polar phase."}, "best-oriented polar": {"search": "PET-MAD relaxed 18 starts, of which 18 kept this phase, and r²SCAN+rVV10 refined 2.", "r²SCAN+rVV10": {"a_b_c_A": [5.366, 5.152, 4.993], "angles_deg": [90.5, 90.0, 90.0], "volume_per_cation_site_A3": 34.5, "by_element": {"Ga": {"coordination": 4.8, "bond_A": 1.962, "bader_charge_e": 2.0}, "Zr": {"coordination": 6.4, "bond_A": 2.144, "bader_charge_e": 2.69}, "O": {"coordination": 3.2, "bond_A": 2.132, "bader_charge_e": -1.34}}, "mean_stress_in_the_plane_GPa": 5.5}, "r²SCAN": {"a_b_c_A": [5.386, 5.163, 5.007], "angles_deg": [90.4, 90.0, 90.0]}, "PBEsol": {"a_b_c_A": [5.352, 5.142, 4.981], "angles_deg": [90.5, 90.1, 90.0]}, "LDA": {"a_b_c_A": [5.301, 5.107, 4.941], "angles_deg": [90.5, 90.0, 90.0]}, "gap_eV": {"r²SCAN+rVV10": 3.96, "r²SCAN": 4.01, "PBEsol": 3.54, "LDA": 3.53, "HSE06": 5.08}, "last_filled_and_first_empty_levels'_shifts_from_the_polar_phase_eV": {"HSE06": [-0.02, 0.03]}}, "non-polar orthorhombic (Pbcn)": {"not_found": "It wasn't found without stress, so it wasn't tried as a film."}}, "r²SCAN+rVV10_structure_of_the_polar_phase": {"cell_A": [[10.733, 0.0, 0.0], [0.0, 10.303, 0.0], [0.012, -0.057, 10.042]], "fractional_positions": {"Ga": "0.0000 0.9989 0.0068; 0.2291 0.4943 0.2661", "Zr": "0.0125 0.0057 0.4998; 0.9886 0.2380 0.2434; 0.9835 0.2361 0.7574; 0.0228 0.5051 0.0052; 0.0108 0.5037 0.5021; 0.9948 0.7466 0.2495; 0.9839 0.7455 0.7497; 0.2363 0.0091 0.2455; 0.2388 0.0152 0.7412; 0.2664 0.2561 0.0162; 0.2641 0.2448 0.4966; 0.2338 0.5071 0.7463; 0.2737 0.7251 0.0171; 0.2584 0.7369 0.4912; 0.5075 0.0074 0.9982; 0.5132 0.0077 0.4967; 0.4904 0.2487 0.2511; 0.4820 0.2476 0.7504; 0.5229 0.5098 0.9952; 0.5127 0.5072 0.4967; 0.4921 0.7473 0.2535; 0.4774 0.7450 0.7453; 0.7370 0.0073 0.2442; 0.7302 0.0070 0.7489; 0.7611 0.2469 0.9991; 0.7665 0.2426 0.4983; 0.7414 0.5052 0.2499; 0.7365 0.5113 0.7443; 0.7688 0.7476 0.9979; 0.7629 0.7433 0.4961", "O": "0.1447 0.1445 0.1293; 0.1100 0.1370 0.3769; 0.1403 0.1450 0.6282; 0.0923 0.0910 0.8758; 0.0743 0.3968 0.1709; 0.1801 0.4061 0.4258; 0.0666 0.4043 0.6772; 0.1811 0.4029 0.9175; 0.1612 0.6183 0.1391; 0.1030 0.6413 0.3828; 0.1366 0.6394 0.6292; 0.1158 0.6553 0.8870; 0.0870 0.8903 0.1325; 0.1719 0.8971 0.4054; 0.0736 0.9029 0.6698; 0.3934 0.1184 0.1262; 0.3601 0.1071 0.3751; 0.3865 0.1092 0.6263; 0.3448 0.1194 0.8778; 0.3249 0.3580 0.1823; 0.4335 0.3391 0.4295; 0.3189 0.3468 0.6716; 0.4335 0.3470 0.9268; 0.4137 0.6297 0.1120; 0.3542 0.6037 0.3622; 0.3857 0.6121 0.6183; 0.3629 0.6063 0.8719; 0.3282 0.8520 0.1699; 0.4263 0.8417 0.4246; 0.3126 0.8463 0.6665; 0.4008 0.8592 0.9106; 0.6415 0.1404 0.1226; 0.6113 0.1389 0.3727; 0.6378 0.1408 0.6229; 0.5959 0.1371 0.8736; 0.5758 0.4055 0.1702; 0.6799 0.4041 0.4227; 0.5675 0.4094 0.6749; 0.6850 0.4093 0.9185; 0.6560 0.6365 0.1224; 0.6104 0.6370 0.3721; 0.6365 0.6418 0.6204; 0.6096 0.6475 0.8713; 0.5723 0.9048 0.1666; 0.6746 0.9019 0.4164; 0.5645 0.9055 0.6706; 0.6726 0.9049 0.9214; 0.8935 0.1026 0.1136; 0.8601 0.1089 0.3696; 0.8904 0.1100 0.6212; 0.8393 0.1276 0.8622; 0.8236 0.3417 0.1732; 0.9306 0.3434 0.4194; 0.8214 0.3471 0.6708; 0.9363 0.3428 0.9284; 0.9050 0.6147 0.1249; 0.8597 0.6114 0.3737; 0.8864 0.6123 0.6236; 0.8623 0.6136 0.8736; 0.8260 0.8461 0.1719; 0.9275 0.8488 0.4173; 0.8188 0.8471 0.6682; 0.9281 0.8572 0.9156"}}, "run_times": ["one phase's search with PET-MAD, and its r²SCAN+rVV10 relaxations in our DFT code, 5 runs (95 atoms): 489 to 1,131 s each on 4 vCPUs (AMD EPYC).", "one phase's search with PET-MAD, and its r²SCAN+rVV10 relaxations in our DFT code, 5 runs (95 atoms): 830 to 1,682 s each on 8 vCPUs (AMD EPYC).", "tighter r²SCAN+rVV10 relaxations of the phases in our DFT code, 5 runs (95 atoms): 51 to 81 s each on 8 vCPUs (AMD EPYC, AMD EPYC 9755).", "one phase's r²SCAN+rVV10 relaxations in our DFT code as a clamped film, with starts and steps from PET-MAD, 5 runs (95 atoms): 129 to 228 s each on 8 vCPUs (AMD EPYC, AMD EPYC 9755, Intel Xeon).", "r²SCAN+rVV10 single points in our DFT code, with a search for lower electronic states and Bader charges (95 atoms): 1,824 s on 8 vCPUs (AMD EPYC 9755).", "the phases, bands and saddle relaxed again in r²SCAN, in our DFT code, with steps from PET-MAD (95 atoms): 564 s on 8 vCPUs (AMD EPYC 9755).", "tighter r²SCAN relaxations of the phases in our DFT code (95 atoms): 297 s on 8 vCPUs (Intel Xeon 6975P-C).", "r²SCAN single points in our DFT code, with a search for lower electronic states (95 atoms): 535 s on 8 vCPUs (AMD EPYC 9755).", "the phases, bands and saddle relaxed again in PBEsol, in our DFT code, with steps from PET-MAD (95 atoms): 629 s on 8 vCPUs (AMD EPYC 9755).", "tighter PBEsol relaxations of the phases in our DFT code (95 atoms): 209 s on 8 vCPUs (AMD EPYC 9755).", "PBEsol single points in our DFT code, with a search for lower electronic states (95 atoms): 127 s on 8 vCPUs (Intel Xeon 6975P-C).", "the phases, bands and saddle relaxed again in LDA, in our DFT code, with steps from PET-MAD (95 atoms): 496 s on 8 vCPUs (AMD EPYC 9755).", "tighter LDA relaxations of the phases in our DFT code (95 atoms): 122 s on 8 vCPUs (AMD EPYC 9755).", "LDA single points in our DFT code, with a search for lower electronic states (95 atoms): 131 s on 8 vCPUs (AMD EPYC 9755).", "HSE06 single points in our DFT code, with a search for lower electronic states (95 atoms): 41 s on one H100."]}